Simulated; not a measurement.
{"formula": "Rb2MgPo2", "space_group": "Ibam", "property": "relaxed structure and formation energy", "method": {"name": "r²SCAN+rVV10", "program": "our DFT code", "known_error": "On compounds with a large volume per atom in our tests, it missed measured formation enthalpies by 0.06 eV per atom and volumes by 1.7% on average."}, "notes": ["A learned potential took the relaxation's first steps, and DFT finished it. No distortion of lower symmetry was looked for, except any that an order of spins or orbitals brings, so the crystal may be unstable against one.", "The values with spin–orbit coupling rest on a further run, with no atom moved. All the others leave it out. In our tests on six compounds, our DFT code and VASP differed by 0.01 eV per atom on average in the coupling's effect on the formation energy.", "The hull is built from a list of measured and predicted phases of these elements, in the same method. Most of those were relaxed by a learned potential and then loosely by DFT, which in a few left the potential's cell as it was.", "Without spin–orbit coupling, which lowers free atoms of Tl, Pb, Bi and Po, the cohesive energy is too high.", "The density takes Po's mass number as 209.", "Our list of phases has no other structure of this formula, so none was compared.", "Nearly all the compounds of Po from which the hull is built are copies of like elements' compounds, so a missing competing phase is likelier than usual.", "Polonium has no stable isotope, so this crystal is radioactive.", "Without spin–orbit coupling, the gap in r²SCAN+rVV10 of a compound of Pb, Bi or Po can be far wider than the real one, as it is in PbTe and Bi₂Te₃.", "With spin–orbit coupling a gap in r²SCAN+rVV10 is usually too narrow, so it needn't be nearer the real one than the gap without."], "structure": {"cell": {"a": 7.848, "b": 14.974, "c": 7.284}, "sites": [["Rb", "8j", 0.1732, 0.3566, 0], ["Mg", "4a", 0, 0, 0.25], ["Po", "8j", 0.1982, 0.1084, 0]], "relaxed_in": "r²SCAN+rVV10", "before_relaxation": {"source": "a guess, made by putting other elements into another crystal's structure, with its cell estimated from like compounds, by learned potentials and a fit to DFT's volumes", "space_group": "Ibam", "cell": {"a": 7.928, "b": 14.968, "c": 7.328}, "sites": [["Rb", "8j", 0.1751, 0.3572, 0], ["Mg", "4a", 0, 0, 0.25], ["Po", "8j", 0.195, 0.1074, 0]]}}, "values": {"formation_energy_eV_per_atom": -1.052, "energy_above_hull_meV_per_atom": 0, "cohesive_energy_eV_per_atom": 2.73, "band_gap_eV": 1.95, "gap_is_direct": false, "least_direct_gap_eV": 2.16, "density_g_per_cm3": 4.76, "volume_Å3_per_atom": 42.8, "magnetic_order": "none", "formation_energy_with_spin_orbit_eV_per_atom": -0.969, "band_gap_with_spin_orbit_eV": 1.5, "least_direct_gap_with_spin_orbit_eV": 1.5, "dimensions_of_bonding": 3, "is_polar": false, "nearest_neighbours_Å": {"Mg–Po": 2.89, "Rb–Po": 3.72}, "neighbours": {"Rb": "6 Po at 3.72 to 4.15 Å, 2 Mg at 3.81 Å and 2 Rb at 4.55 Å", "Mg": "4 Po at 2.89 Å, 2 Mg at 3.64 Å and 4 Rb at 3.81 Å", "Po": "2 Mg at 2.89 Å (78° apart) and 6 Rb at 3.72 to 4.15 Å"}, "lowest_mixture_of_other_formulas": [{"formula": "Rb2Mg2Po3", "space_group": "C2/c", "share_of_atoms": 0.56, "formation_energy_eV_per_atom": -0.962, "structure_is_by_analogy": true}, {"formula": "Rb6MgPo4", "space_group": "P6_3mc", "share_of_atoms": 0.44, "formation_energy_eV_per_atom": -1.079, "structure_is_by_analogy": true}], "energy_above_that_mixture_meV_per_atom": -38}, "notes_on_the_results": {"notes": ["The formation energy is relative to bcc Rb, hcp Mg and simple cubic Po.", "The relaxed crystal is itself among the listed phases, one built by analogy with a form of Rb₂MgTe₂.", "No moments survive from a start with parallel spins.", "The band gap is indirect, from the zone-boundary point k = (0, 1, 0) to Γ. The least direct gap lies at Γ. Here k is in the reciprocal axes of the conventional cell."]}, "run_times": {"relaxation_and_ground_state": ["The learned potential PET-MAD, first guess at the structure, which DFT may not use (10 atoms): 13 s on 4 vCPUs (AMD EPYC).", "Our DFT code, r²SCAN+rVV10 single point, 2 runs (10 atoms): 28 s (16 k-points) and 1.9 min (3×3×3 k-mesh, spin-polarised) on 4 vCPUs (Intel Xeon).", "Our DFT code, r²SCAN+rVV10 relaxation (10 atoms, 3×3×3 k-mesh, 13 steps): 7.6 min on 4 vCPUs (Intel Xeon).", "Our DFT code, r²SCAN+rVV10 relaxation (10 atoms, 96 k-points, 2 steps): 51 s on 16 vCPUs (Intel Xeon).", "Our DFT code, r²SCAN+rVV10 single point with band energies (10 atoms, 32 k-points, bands at 30 k-points): 7 s on 16 vCPUs (AMD EPYC).", "Our DFT code, r²SCAN+rVV10 single point with band energies (10 atoms, 32 k-points, bands at 8 k-points): 45 s on 4 vCPUs (Intel Xeon).", "Our DFT code, r²SCAN+rVV10+SOC single point with band energies, 2 runs (10 atoms, 16 k-points): 66 s (bands at 11 k-points) and 2.0 min (with a search for the band edges over many further k-points) on 16 vCPUs.", "Together these used 1.8 vCPU-hours."]}}